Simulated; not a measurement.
{"formula": "BaPt2P3", "space_group": "P2_1/c", "property": "orbital make-up of the electronic states", "method": {"name": "r²SCAN, with Löwdin's projections of the states", "program": "our DFT code", "known_error": "In our tests on 61 crystals, our DFT code and VASP agreed within 0.05 eV on a centre and 1 point on a share nine times in ten, but another choice of orbitals often changes a share by 10 to 60% of itself, and typically moves a centre by 0.1 eV, or by 0.3 for an early metal's d and 0.7 for a metal's p."}, "notes": ["Our DFT code projects the states on free atoms' orbitals, made orthogonal by Löwdin's method, and our own script averages over energy, so counts and shares are approximate.", "A shell's centre is the mean energy of the middle 80% of its filled states, over all its element's atoms, and its marks are the means around their 10% and 90% points. Its count includes its share of the bonds, so a formally empty shell has one too.", "Energies are from the valence-band top, and states are counted down to −12 eV, or −17 for Ba 5p and P 3p. A shell may have gaps between its marks, so its centre is a mean and needn't be a level. Weight in a distant band can pull a mark far out, and the centre too.", "The shares of the highest filled and the lowest empty state are means over any states that are degenerate with them. Those within 0.3 eV can differ, since a flatter band nearby can outweigh that state.", "The rest of the states lies in shells that aren't named, such as most elements' outer s, or in no orbital, as between the atoms. Most metals' empty p shells aren't projected on, so their neighbours' counts and shares take in part of that weight.", "The empty d shell of Ba is projected on for the shares, and not for the counts.", "The d shell of Ba is wide enough to take in part of the neighbours' states, so its weight in the filled states can be too high.", "These states are calculated without spin–orbit coupling, which would split Ba 5p and Pt 5d."], "caution": "The crystal's structure or ground state is in some doubt; see the notes after the results.", "structure": {"cell": {"a": 8.365, "b": 5.802, "c": 11.7, "beta": 106.78}, "sites": [["Ba", "4e", 0.2403, 0.0861, 0.3521], ["Pt", "2a", 0, 0, 0], ["Pt", "2b", 0.5, 0, 0], ["Pt", "4e", 0.3384, 0.5161, 0.1613], ["P", "4e", 0.0693, 0.1207, 0.5699], ["P", "4e", 0.2757, 0.6158, 0.5829], ["P", "4e", 0.4551, 0.1522, 0.1746]], "relaxed_in": "r²SCAN", "starting_structure": "a calculated one from the Materials Project"}, "values": {"filled_shells": {"Ba 5p": {"electrons_per_atom": 6.0, "centre_eV": -13.65, "lower_mark_eV": -14.1, "upper_mark_eV": -12.7}, "Pt 5d": {"electrons_per_atom": 8.9, "centre_eV": -3.7, "lower_mark_eV": -6.2, "upper_mark_eV": -1.9}, "P 3p": {"electrons_per_atom": 3.8, "centre_eV": -3.97, "lower_mark_eV": -8.1, "upper_mark_eV": -0.9}}, "shares_within_0.3_eV_of_the_valence_band_top_percent": {"P 3p": 55, "Pt 5d": 23, "Ba 5d": 12, "the rest": 10}, "shares_within_0.3_eV_of_the_conduction_band_bottom_percent": {"P 3p": 38, "Ba 5d": 25, "Pt 5d": 20, "the rest": 17}, "shares_of_the_highest_filled_state_percent": {"P 3p": 58, "Pt 5d": 24, "Ba 5d": 10, "the rest": 8}, "shares_of_the_lowest_empty_state_percent": {"P 3p": 40, "Ba 5d": 31, "Pt 5d": 14, "the rest": 14}}, "ground_state": {"method": "r²SCAN", "program": "our DFT code", "energy_above_hull_meV_per_atom": 0, "magnetic_order": "none"}, "notes_on_the_results": {"notes": ["The highest energy at which Ba 5p holds most of the states is −13.28 eV, with no empty range between that and the next filled states.", "The remaining notes are on the crystal's structure and ground state.", "In r²SCAN, a gap as narrow as this crystal's is often half the real one, or less."]}, "run_times": {"this_property": ["Our DFT code, r²SCAN single point with density of states, 2 runs (24 atoms, 60 k-points, 350-point k-mesh for the density of states): 55 to 65 s each on 16 vCPUs (AMD EPYC).", "Of these, the runs added for the analysis of the shells (methods run: r²SCAN) used 17 vCPU-minutes.", "Of these, the runs added for the analysis of the band edges (methods run: r²SCAN) used 15 vCPU-minutes.", "A calculation may also rest on runs that weren't added for it."]}}